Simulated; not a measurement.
{"formula": "Co2HfNb4Se12", "space_group": "C2/m", "property": "orbital make-up of the electronic states", "method": {"name": "r²SCAN+rVV10, with Löwdin's projections of the states", "program": "our DFT code", "known_error": "In our tests on 61 crystals, our DFT code and VASP agreed within 0.05 eV on a centre and 1 point on a share nine times in ten, but another choice of orbitals often changes a share by 10 to 60% of itself, and typically moves a centre by 0.1 eV, or by 0.3 for an early metal's d and 0.7 for a metal's p."}, "notes": ["Our DFT code projects the states on free atoms' orbitals, made orthogonal by Löwdin's method, and our own script averages over energy, so counts and shares are approximate.", "A shell's centre is the mean energy of the middle 80% of its filled states, over all its element's atoms, and its marks are the means around their 10% and 90% points. Its count includes its share of the bonds, so a formally empty shell has one too.", "Energies are from the Fermi level, and states are counted down to −12 eV, or −17 for Hf 5d, Nb 4d and Se 4p. A shell may have gaps between its marks, so its centre is a mean and needn't be a level. Weight in a distant band can pull a mark far out, and the centre too.", "Densities of states are of both spins, and are converged to about 5%, except beside narrow peaks and in dips. Those at the Fermi level are averaged over about 0.1 eV, so beside a steep edge they take in its tail.", "The rest of the states lies in shells that aren't named, such as most elements' outer s, or in no orbital, as between the atoms. Most metals' empty p shells aren't projected on, so their neighbours' counts and shares take in part of that weight.", "These states are calculated without spin–orbit coupling, which would split Hf 5d and Se 4p."], "caution": "The crystal's structure or ground state is in some doubt; see the notes after the results.", "structure": {"cell": {"a": 13.235, "b": 3.423, "c": 19.538, "beta": 109.8}, "sites": [["Co", "4i", 0.2303, 0, 0.286], ["Hf", "2a", 0, 0, 0], ["Nb", "4i", 0.2578, 0, 0.5928], ["Nb", "4i", 0.3767, 0, 0.8477], ["Se", "4i", 0.0363, 0, 0.8777], ["Se", "4i", 0.1288, 0, 0.4513], ["Se", "4i", 0.1864, 0, 0.7589], ["Se", "4i", 0.2019, 0, 0.0806], ["Se", "4i", 0.3772, 0, 0.3944], ["Se", "4i", 0.3989, 0, 0.718]], "relaxed_in": "r²SCAN+rVV10", "starting_structure": "a calculated one from the Open Quantum Materials Database"}, "values": {"filled_shells": {"Co 3d": {"electrons_per_atom": 7.8, "centre_eV": -1.91, "lower_mark_eV": -4.0, "upper_mark_eV": -0.8}, "Hf 5d": {"electrons_per_atom": 2.8, "centre_eV": null, "lower_mark_eV": null, "upper_mark_eV": -0.4}, "Nb 4d": {"electrons_per_atom": 4.1, "centre_eV": null, "lower_mark_eV": null, "upper_mark_eV": -0.7}, "Se 4p": {"electrons_per_atom": 4.3, "centre_eV": -3.28, "lower_mark_eV": -5.3, "upper_mark_eV": -1.2}}, "states_at_the_fermi_level_per_eV_per_atom": 0.16, "mean_states_per_eV_per_atom_in_ranges_from_the_fermi_level": {"−1.5 to 0 eV": 0.72, "−0.3 to 0 eV": 0.23, "0 to 0.3 eV": 0.16, "0 to 1.5 eV": 0.44}, "shares_at_the_fermi_level_percent": {"Nb 4d": 46, "Se 4p": 25, "Hf 5d": 15, "Co 3d": 8, "the rest": 6}, "states_at_the_fermi_level_per_eV_per_atom_of_its_element": {"Co 3d": 0.13, "Hf 5d": 0.46, "Nb 4d": 0.35, "Se 4p": 0.064}}, "ground_state": {"method": "r²SCAN+rVV10", "program": "our DFT code", "energy_above_hull_meV_per_atom": 114, "magnetic_order": "ferromagnetic", "kind_of_order_is_decided_in_this_method": false}, "notes_on_the_results": {"notes": ["Part of Hf 5d lies far down, among the s bands, which pull its lower mark down to −9.1 eV, and can pull its centre too, which comes out at −2.63 eV, so neither is given as a value.", "Part of Nb 4d lies far down, among the s bands, which pull its lower mark down to −8.4 eV, and can pull its centre too, which comes out at −3.09 eV, so neither is given as a value.", "Within 1.5 eV of the Fermi level the density of states, per eV and atom and averaged over about 0.1 eV, is highest (1.22) at −1.20 eV. Within 1.5 eV of the Fermi level it is lowest (0.15) at +0.15 eV.", "The remaining notes are on the crystal's structure and ground state.", "The magnetic order is undecided, since a rougher run with opposed spins, which are slight within the atomic spheres, ended near or below parallel spins and wasn't followed up. DFT often gives a metal weak moments that the real one lacks, so this one's may not be real."]}, "run_times": {"this_property": ["Our DFT code, r²SCAN+rVV10 single point with density of states (19 atoms, 11×11×11 k-mesh, 20×20×20 k-mesh for the density of states, spin-polarised): 44 min on 32 vCPUs (Intel Xeon)."]}}